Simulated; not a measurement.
{"step": "SiBr3* → SiBr2* + Br*", "face": "Mo(110)", "about": "Part of a network of reactions for the thermal atomic layer deposition of Mo on itself. The slab was cut from the crystal at rev-vdW-DF2's lattice (a = 3.149 Å), and is 6.7 Å thick, with its lowest 50% of atoms held. In rev-vdW-DF2's tests of this slab with Cl, CO and an adatom, a finer k-mesh than the energies' moved an energy of adsorption by up to 0.03 eV (1.5%), a wider cell (where the site was the same) by 0.02 eV (0.8%), and more held layers by 0.02 eV (0.9%), where the percentages are of those energies' mean size. ", "method": "Plane-wave PAW DFT in our DFT code. rev-vdW-DF2 made the structures and vibrations, from starts that learned potentials proposed, and r²SCAN+rVV10, optB88-vdW and RPBE are single points on those structures. optB88-vdW is close kin to rev-vdW-DF2, so their agreement shows little, and RPBE has no dispersion, so it binds large fragments too weakly. A star marks what is adsorbed. Each fragment is alone in its cell on a clean face, where a film that grows is crowded and rough. Energies are electronic, with no zero-point energy unless they say so. The slab is Mo64, with its lowest 32 atoms held, in a cell of 1.12 nm² by 22.5 Å, with a dipole correction. Its k-mesh is 2×2 shifted for structures and 3×3 for energies, which are extrapolated from a Gaussian smearing of 0.2 eV. Each energy had a search for lower electronic states. rev-vdW-DF2's also tested for a magnet, and the other methods have spin only where it found one. Wavenumbers are with the slab held still, so by the reduced mass the stretch of a bond to one of its atoms is too low, by up to about half where that atom is much the lighter. Reactants and products are each at their lowest found, and apart, from runs that aren't among those timed here. Atoms count as bonded within 1.22 times the sum of their covalent radii plus 0.1 Å, and hollows of different stacking aren't told apart.", "search": "The learned potential PET-MAD began 18 scans and 40 guesses with the bonds half made, and refined the lowest, which it also tried at 24 other places. Another learned potential climbed from 32 copies of the lowest tops. DFT tried 3 of the lowest paths, and a lower one may exist. Moves between sites and conformers are taken to be faster than the step. One calculator jumped between all these structures, which is the likely cause of any warning on its trajectory's energy.", "known_errors": ["Against 15 barriers of small molecules on Ru, Rh, Ir and NiAl, derived from measurements (three are those of functionals that match molecular beams, one of them RPBE), the mean absolute error was 0.41 eV (46% of the mean size) in rev-vdW-DF2, 0.50 (55%) in r²SCAN+rVV10, 0.35 (39%) in optB88-vdW and 0.16 (18%) in RPBE. On average rev-vdW-DF2 put the 7 from the gas 0.56 eV (77%) too low, the 5 splittings on the surface 0.29 eV (31%) too low and the 3 recombinations 0.28 eV (22%) too high. In rev-vdW-DF2, 29 differences between them of over 0.2 eV (0.87 on average) were 58% off, and 86% had the right sign. So rev-vdW-DF2 missed our pass mark (0.2 eV and 25%, with differences under 50% off and 85% right in sign). RPBE met it. Trends between faces are barely tested. No measured case had a halogen, a precursor or a large ligand, or was on Mo or a silicide.", "A random 162 steps were searched again on PET-MAD alone, about three times as hard and from another seed. In rev-vdW-DF2 its top was over 0.1 eV lower (about 14% of a typical barrier) in 24, and that much higher in 11. Only 10 of the lower ones were converged saddles that lead to the products, and those were at most 0.5 eV lower.", "As a test of the program alone, VASP made r²SCAN+rVV10 single points on the same structures for 1099 steps of smaller fragments without spin. Its barriers differed from our DFT code's by a mean 0.004 eV (0.6% of their mean size), and by at most 0.03."], "outcome": "The top is a saddle that was converged on DFT's forces, with a negative curvature along its mode. DFT relaxations from its two sides gave the structures before and after it. Those could stop at 0.05 eV/Å, so either may be a shelf and no true minimum. The saddle's mode hardly changes the reacting Br–Si distance, so it's mainly another motion, such as a turn, a slide or an approach to the slab.", "top_above_the_reactants_eV": {"rev-vdW-DF2": 0.03, "r²SCAN+rVV10": 0.06, "optB88-vdW": 0.05, "RPBE": 0.06, "range": "0.03 eV, of values near zero (0.03 eV without RPBE)"}, "reaction_energy_eV": {"rev-vdW-DF2": -1.91, "r²SCAN+rVV10": -2.22, "optB88-vdW": -1.82, "RPBE": -2.12, "range": "0.40 eV, 20% of their mean size (0.40 eV without RPBE)", "signs": "agree"}, "rates": {"about": "By transition-state theory, at kT/h over the highest in free energy of the top and the two sides, with no tunnelling, diffusion or count of equivalent paths. Where two fragments meet, a constant is per site, and is to be multiplied by both coverages. The adsorbate's atoms vibrate harmonically on a rigid slab, with imaginary modes and those under 50 cm⁻¹ raised to that, which understates the entropy of what is loosely bound.", "°C": [200, 300, 400], "forward": {"rev-vdW-DF2_zero_point_change_to_the_top_eV": -0.01, "rev-vdW-DF2_prefactor_over_the_top_at_300_°C_per_s": "2.2e+12", "log10_rate_constant_per_s": {"rev-vdW-DF2": [12.0, 12.1, 12.1], "r²SCAN+rVV10": [11.7, 11.8, 11.9], "optB88-vdW": [11.9, 12.0, 12.0], "RPBE": [11.8, 11.9, 12.0], "range": [0.3, 0.3, 0.2], "range_without_RPBE": [0.3, 0.3, 0.2]}}, "backward": {"rev-vdW-DF2_zero_point_change_to_the_top_eV": -0.02, "rev-vdW-DF2_prefactor_over_the_top_at_300_°C_per_s": "3.5e+12", "log10_rate_constant_per_s": {"rev-vdW-DF2": [-8.0, -4.4, -1.8], "r²SCAN+rVV10": [-11.6, -7.4, -4.4], "optB88-vdW": [-7.1, -3.7, -1.2], "RPBE": [-10.4, -6.4, -3.5], "range": [4.5, 3.7, 3.2], "range_without_RPBE": [4.5, 3.7, 3.2]}}}, "in_rev-vdW-DF2": {"apart": {"SiBr3*": "Br to 3 Mo; Br to 2 Mo; Br to 1 Mo", "Br*": "Br to 3 Mo", "SiBr2*": "Br to 1 Mo (×2); Si to 4 Mo"}, "along_the_path": {"before": {"eV_against_the_top_on_the_structures_mesh": -0.01, "parting_Br1–Si2_Å": 2.67, "bonded": "Br to 3 Mo; Br to 2 Mo; Br to 1 Mo"}, "top": {"eV_against_the_top_on_the_structures_mesh": 0.0, "parting_Br1–Si2_Å": 2.71, "bonded": "Br to 3 Mo; Br to 2 Mo; Br to 1 Mo"}, "after": {"eV_against_the_top_on_the_structures_mesh": -4.1, "parting_Br1–Si2_Å": 3.92, "bonded": "Br to 3 Mo (×3); Si to 4 Mo"}}, "at_the_top": {"bonds_to_the_slab_Å": {"Br1–Mo(s)": [2.72, 2.74, 2.77], "Br3–Mo(s)": [2.66, 2.87], "Br4–Mo(s)": [2.69]}, "own_bonds_Å": {"Br1–Si2": 2.71, "Si2–Br3": 2.57, "Si2–Br4": 2.42}, "bader_charge_e": -0.83, "bader_charges_e": {"Br1": -0.53, "Si2": 0.8, "Br3": -0.53, "Br4": -0.56}, "work_function_eV": {"clean": 4.84, "with_it": 4.24}, "d_band_centre_of_the_bonded_atoms_when_clean_eV": -0.21, "largest_move_of_a_slab_atom_Å": 0.1, "wavenumbers_cm-1": "64i 21 37 56 63 91 109 123 129 156 194 257", "structure_Å": "Br1 0.00 0.00 2.16; Si2 2.01 -1.12 3.59; Br3 3.85 0.24 2.41; Br4 2.23 -3.38 2.78; Mo(s) -1.41 -0.91 0.02; Mo(s) 1.40 -0.97 -0.03; Mo(s) 0.40 1.68 0.03; Mo(s) 4.13 -0.92 0.03; Mo(s) 3.14 1.68 0.04; Mo(s) 2.27 -3.49 0.10"}}, "notes": ["Past the top further bonds part, to give 3 Br* + Si*, so the path doesn't end at the equation's products, and any backward rate follows only from detailed balance."], "run_times": ["a search for a fragment's poses with the learned potential PET-MAD (68 atoms): 319 s on 16 vCPUs (Intel Xeon).", "a search for a step's saddles with the learned potential PET-MAD (68 atoms): 760 s on 16 vCPUs (AMD EPYC).", "rev-vdW-DF2 search for a saddle and its ends in our DFT code, with the learned potential PET-MAD choosing the steps, 2 runs (68 atoms): 221 to 1,336 s each on 16 vCPUs (AMD EPYC, Intel Xeon).", "rev-vdW-DF2 relaxation of a slab in our DFT code (64 atoms): 29 s on 16 vCPUs (AMD EPYC).", "rev-vdW-DF2 single point on a slab in our DFT code, with a search for lower electronic states, 3 runs (64 to 68 atoms): 19 to 281 s each on 16 vCPUs (AMD EPYC).", "r²SCAN+rVV10 single point on a slab in our DFT code, with a search for lower electronic states, 2 runs (64 to 68 atoms): 123 to 124 s each on 16 vCPUs (AMD EPYC).", "optB88-vdW single point on a slab in our DFT code, with a search for lower electronic states, 2 runs (64 to 68 atoms): 37 to 94 s each on 16 vCPUs (AMD EPYC, Intel Xeon).", "RPBE single point on a slab in our DFT code, with a search for lower electronic states, 2 runs (64 to 68 atoms): 30 to 32 s each on 16 vCPUs (AMD EPYC).", "searches for saddles and their ends with a learned potential, and not DFT (68 atoms): 16 s on one shared H100.", "rev-vdW-DF2 force constants of an adsorbate by finite differences in our DFT code (68 atoms): 410 s on 16 vCPUs (Intel Xeon)."]}